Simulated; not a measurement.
{"formula": "ZrS2", "space_group": "P-3m1", "property": "point defect", "of": {"defect": "N on S's site"}, "method": {"name": "HSE06 supercell at one k-point, with the atoms held where r²SCAN+rVV10 left them after a search in PBEsol, and corrected for its size", "program": "VASP 6.6.1, with our DFT code for the band gap and the permittivities, and pydefect 0.10.1 for the correction"}, "notes": ["Charges from +1 to −1 were calculated, in a supercell of 54 atoms whose images lie 11.0 Å apart. There, at one mean-value k-point, away from Γ, VASP relaxed ten defect structures with PBEsol, and then, with r²SCAN+rVV10, the best at each charge that the defect held. A relaxation stops, often at its first step in the second functional, once it is predicted to gain under 4 meV more in the first or 8 meV in the second, and that gain is counted. One that runs out of steps may have up to 50 meV left. The size correction (after Kumagai and Oba) uses a static permittivity of 6 to 43 by axis.", "Only the nearest neighbours are listed, so longer bonds may be left out.", "The remaining notes are on the crystal's structure and ground state.", "A crystal with this formula and space group has been made, but this one began from another, predicted structure, and needn't have the same arrangement of atoms.", "The gap in r²SCAN+rVV10 is typically 20 to 30% too narrow, by our tests."], "caution": "Some of these results are doubtful; see the notes after them.", "values": {"host_band_gap_eV": 1.68, "stable_charges": [1, -1], "further_charges_may_be_stable": true, "transition_levels": [{"charges": "+1/-1", "above_valence_band_eV": 0.06, "below_conduction_band_eV": 1.62}]}, "structure": {"cell": {"a": 3.674, "c": 5.862}, "sites": [["Zr", "1a", 0, 0, 0], ["S", "2d", "1/3", "2/3", 0.2461]], "relaxed_in": "r²SCAN+rVV10", "starting_structure": "a guess, made by putting other elements into another crystal's structure, and relaxing or resizing it with learned potentials"}, "ground_state": {"method": "r²SCAN+rVV10", "program": "our DFT code", "energy_above_hull_meV_per_atom": 0, "magnetic_order": "none"}, "notes_on_the_results": {"notes": ["VASP then ran HSE06 on three of the defect's structures and on the perfect cell, with the atoms held. Those are the states that were stable in r²SCAN or might become so, and the hybrid hasn't tested any other charge. The valence-band top is the perfect cell's highest level, moved by r²SCAN's step from its k-point to the true top, and the gap of 1.7 eV is HSE06's by our DFT code.", "As the Fermi level rises through the gap, the defect's charge goes from +1 to −1. (+1/−1) lies 0.06 eV above the valence-band top and 1.62 eV below the conduction-band bottom. It takes more than one electron at once, but there the charge 0 lies 0.03 eV higher by a hydrogen-like estimate, so near that a negative U isn't shown.", "Counting from the valence-band top, the study from r²SCAN+rVV10's energies, in the same gap, has (0/−1) shallow, about 0.023 eV from the valence-band top by a hydrogen-like model.", "At a charge of −1, it has 3 Zr at 2.06 Å, where S had 3 Zr at 2.57 Å, and lies 0.7 Å off the site. At a charge of +1, it has 1 S at 1.84 Å and 3 Zr at 2.11 to 2.50 Å, where S had 3 Zr at 2.57 Å, and lies 1.5 Å off the site.", "In HSE06 some of the charge is in a band at a charge of 0, so that state is left out.", "A charge of 0 came out stable in r²SCAN, and here its energy is only an estimate, so the level that skips it may be false.", "The level (+1/−1) lies so near the valence-band top that the charge +1 may not be stable.", "The remaining notes are on the crystal's structure and ground state.", "The crystal's relaxation began in space group P-3m1 with 9 atoms in the primitive cell, and ended within 0.03 Å of a smaller cell in that group."], "on_the_method": {"known_error": "Only two deep acceptors' levels were checked, which were 0.06 and 0.13 eV deeper than measured."}}, "run_times": {"this_property": ["Our DFT code, r²SCAN single point, 2 runs (3 atoms): 3 s (144 k-points) and 4 s (700 k-points) on 4 vCPUs (AMD EPYC).", "Our DFT code, r²SCAN single point with band energies, 2 runs (3 atoms, 144 k-points): 4 s (bands at 41 k-points) and 6 s (bands at 127 k-points) on 4 vCPUs (AMD EPYC).", "Our DFT code, HSE06 single point with band energies (3 atoms, 288 k-points, bands at 3 k-points): 15 s on 16 vCPUs (Intel Xeon).", "Our DFT code, r²SCAN single point with band energies (3 atoms, 288 k-points, bands at 4 k-points): 4 s on 4 vCPUs (Intel Xeon).", "Our DFT code, r²SCAN DFPT Γ-point phonons, permittivity and Born charges with their ground state (3 atoms, 288 k-points, further k-points of its own for the field's response): 17 s on 4 vCPUs (Intel Xeon).", "pydefect, finite-size charge corrections, 17 runs: 2 to 3 s each on 4 vCPUs, summing to 37 s.", "Its runs, timed or not, include those on the perfect crystal, and the semilocal search for the defect's structures."]}}